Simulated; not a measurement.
{"formula": "Ca2Au9Ga3", "space_group": "C222", "property": "relaxed structure and formation energy", "method": {"name": "r²SCAN", "program": "dft", "known_error": "On alloys and other crystals with few anions or none in our tests, it missed measured formation enthalpies by 0.05 eV per atom and volumes by 1.5% on average. Its competing phases and elements may have used any of our builds. Put on one zero, their energies agreed within 0.13 meV per atom in nine of ten, but about one magnetic run in fifty ended in another state."}, "notes": ["A learned potential took the relaxation's first steps, and DFT finished it. No distortion of lower symmetry was looked for, except any that an order of spins or orbitals brings, so the crystal may be unstable against one.", "The values with spin–orbit coupling rest on a further run, with no atom moved. All the others leave it out.", "The hull is built from a list of measured and predicted phases of these elements, in the same method. Most of those were relaxed by a learned potential and then loosely by DFT, which in a few left the potential's cell as it was.", "In our tests the cohesive energies of 22 transition metals missed by 0.4 eV per atom on average, and a compound carries its elements' errors in proportion.", "The states at the Fermi level are averaged over about 0.1 eV.", "A label such as Au1 counts that element's sites, in the structure's order.", "The formation energy is relative to fcc Ca, fcc Au and α-Ga."], "structure": {"cell": {"a": 5.333, "b": 9.974, "c": 9.928}, "sites": [["Ca", "4k", 0.25, 0.25, 0.2417], ["Au", "2a", 0, 0, 0], ["Au", "4k", 0.25, 0.25, 0.5431], ["Au", "4k", 0.25, 0.25, 0.939], ["Au", "8l", 0.2482, 0.4497, 0.7407], ["Ga", "2b", 0, 0.5, 0], ["Ga", "2c", 0.5, 0, 0.5], ["Ga", "2d", 0, 0, 0.5]], "relaxed_in": "r²SCAN", "before_relaxation": {"source": "a calculated one, made by putting other elements into a structure from the Materials Project or the Crystallography Open Database and relaxing it with the learned potential PET-OMat", "space_group": "C222", "cell": {"a": 5.383, "b": 10.096, "c": 10.04}, "sites": [["Ca", "4k", 0.25, 0.25, 0.24], ["Au", "2a", 0, 0, 0], ["Au", "4k", 0.25, 0.25, 0.5429], ["Au", "4k", 0.25, 0.25, 0.9391], ["Au", "8l", 0.2484, 0.4488, 0.7417], ["Ga", "2b", 0, 0.5, 0], ["Ga", "2c", 0.5, 0, 0.5], ["Ga", "2d", 0, 0, 0.5]]}}, "values": {"formation_energy_eV_per_atom": -0.439, "energy_above_hull_meV_per_atom": 41, "cohesive_energy_eV_per_atom": 3.55, "band_gap_eV": 0.0, "states_at_fermi_level_per_eV_per_atom": 0.28, "unenhanced_sommerfeld_coefficient_mJ_per_K2_per_mol_of_atoms": 0.67, "density_g_per_cm3": 12.97, "volume_Å3_per_atom": 18.86, "magnetic_order": "none", "formation_energy_with_spin_orbit_eV_per_atom": -0.446, "band_gap_with_spin_orbit_eV": 0.0, "states_at_fermi_level_with_spin_orbit_per_eV_per_atom": 0.29, "dimensions_of_bonding": 3, "is_polar": false, "nearest_neighbours_Å": {"Au–Ga": 2.67, "Ga–Ga": 2.67, "Au–Au": 2.8, "Ca–Au": 2.99}, "neighbours": {"Ca": "12 Au at 2.99 to 3.42 Å", "Au1": "2 Ga at 2.67 Å and 8 Au (4 at 2.89 and 4 at 2.95 Å)", "Au2": "4 Au at 2.80 Å, 4 Ga at 2.86 Å and 3 Ca (1 at 2.99 and 2 at 3.42 Å)", "Au3": "6 Au (2 at 2.80, 2 at 2.89 and 2 at 2.93 Å), 2 Ga at 2.89 Å and 3 Ca (1 at 3.01 and 2 at 3.21 Å)", "Au4": "3 Ga (1 at 2.78, 1 at 2.79 and 1 at 2.94 Å), 5 Au at 2.80 to 2.95 Å and 3 Ca (1 at 3.00, 1 at 3.33 and 1 at 3.34 Å)", "Ga1": "10 Au (2 at 2.67, 4 at 2.89 and 4 at 2.94 Å)", "Ga2 and Ga3": "2 Ga at 2.67 Å and 8 Au at 2.78 to 2.86 Å"}, "shortest_distances_of_other_pairs_Å": {"Ca–Ga": 3.71}, "lowest_mixture_of_other_formulas": [{"formula": "CaAu3Ga", "space_group": "Pa-3", "share_of_atoms": 0.595, "formation_energy_eV_per_atom": -0.614, "structure_is_from": "the Materials Project"}, {"formula": "Au3Ga2", "space_group": "Pnma", "share_of_atoms": 0.238, "formation_energy_eV_per_atom": -0.187, "structure_is_from": "Alexandria"}, {"formula": "CaAu6", "space_group": "C2/c", "share_of_atoms": 0.167, "formation_energy_eV_per_atom": -0.388, "structure_is_from": "OQMD"}], "energy_above_that_mixture_meV_per_atom": 36}, "notes_on_the_results": {"notes": ["The crystal lies 41 meV per atom above another structure of this formula, one from Alexandria in space group C2/c. That structure has a formation energy of −0.480 eV per atom and 18.9 Å³ per atom, and is listed with 28 atoms in its primitive cell. On its own mesh of k-points, that structure's gap is zero in r²SCAN.", "No lower state came from starting with parallel spins.", "Its electrons could fill whole bands, but these overlap the next by at least 1.01 eV."]}, "run_times": {"relaxation_and_ground_state": ["The learned potential PET-MAD, first guess at the structure, which DFT may not use (14 atoms): 13 s on 4 vCPUs (AMD EPYC).", "r²SCAN single point, 2 runs (14 atoms): 53 s (144 k-points, light settings) and 62 s (48 k-points, spin-polarised) on 4 vCPUs (Intel Xeon).", "r²SCAN single point, 3 runs (14 atoms): from 21 s (144 k-points, spin-polarised, light settings) to 37 s (384 k-points) on 16 vCPUs (Intel Xeon), summing to 82 s.", "r²SCAN relaxation (14 atoms, 180 k-points, 5 steps): 29 s on 16 vCPUs (Intel Xeon).", "r²SCAN single point with band energies (14 atoms, 180 k-points, bands at 210 k-points): 44 s on 16 vCPUs (Intel Xeon).", "r²SCAN single point with density of states (14 atoms, 81 k-points, 648-point k-mesh for the density of states): 28 s on 16 vCPUs (Intel Xeon).", "r²SCAN+SOC single point with density of states (14 atoms, 81 k-points, 648-point k-mesh for the density of states): 2.5 min on 16 vCPUs (Intel Xeon).", "Together these used 97 vCPU-minutes."]}}